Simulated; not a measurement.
{"formula": "RbH", "space_group": "Fm-3m", "property": "point defect", "of": {"defect": "Sr on Rb's site"}, "method": {"name": "DD-RSH-CAM supercell at one k-point, with the atoms held where r²SCAN+rVV10 left them after a search in PBEsol, and corrected for its size", "program": "VASP 6.6.1, with our DFT code for the band gap and the permittivities, and pydefect 0.10.1 for the correction", "known_error": "Seventeen donors' levels were 0.19 eV from measured ones on average, but the six deeper than 0.1 eV were 0.4 off and the worst 1.7."}, "notes": ["Charges from +1 to −1 were calculated, in a supercell of 54 atoms whose images lie 12.6 Å apart. There, at one mean-value k-point, away from Γ, VASP relaxed nine defect structures with PBEsol, and then, with r²SCAN+rVV10, the best at each charge that the defect held. A relaxation stops, often at its first step in the second functional, once it is predicted to gain under 4 meV more in the first or 8 meV in the second, and that gain is counted. One that runs out of steps may have up to 50 meV left. The size correction (after Kumagai and Oba) uses a static permittivity of 7.2.", "Only the nearest neighbours are listed, so longer bonds may be left out.", "A shallow level's depth isn't the hybrid's own, since the model takes its mass and permittivity from the study in r²SCAN.", "The remaining notes are on the crystal's structure and ground state.", "The gap in r²SCAN+rVV10 is typically 20 to 30% too narrow, by our tests."], "caution": "Some of these results are doubtful; see the notes after them.", "structure": {"cell": {"a": 5.948}, "sites": [["Rb", "4a", 0, 0, 0], ["H", "4b", 0.5, 0.5, 0.5]], "relaxed_in": "r²SCAN+rVV10", "starting_structure": "a measured one, of the deuterated compound, from the Crystallography Open Database"}, "values": {"host_band_gap_eV": 5.74, "stable_charges": [1, 0], "transition_levels": [{"charges": "+1/0", "above_valence_band_eV": 5.61, "below_conduction_band_eV": 0.13, "kind": "shallow donor"}]}, "ground_state": {"method": "r²SCAN+rVV10", "program": "our DFT code", "energy_above_hull_meV_per_atom": 0, "magnetic_order": "none"}, "notes_on_the_results": {"notes": ["VASP then ran DD-RSH-CAM on two of the defect's structures and on the perfect cell, with the atoms held. Those are the states that were stable in r²SCAN or might become so, and the hybrid hasn't tested any other charge. The valence-band top is the perfect cell's highest level, moved by r²SCAN's step from its k-point to the true top, and the gap of 5.7 eV is DD-RSH-CAM's by our DFT code. DD-RSH-CAM's share of exact exchange falls from 100% at short range to 38% at long range, which is the inverse of the crystal's electronic permittivity, and is half way between at 0.4 Å.", "As the Fermi level rises through the gap, the defect's charge goes from +1 to 0. (+1/0) is shallow: no deeper state of its electron was found, and a hydrogen-like model with a calculated band mass of 0.48 free-electron masses binds it by roughly 0.13 eV. No negative state was found to be stable in the gap.", "Counting from the valence-band top, the study from r²SCAN+rVV10's energies, in HSE06's gap of 3.9 eV, has (+1/0) shallow, about 0.13 eV from the conduction-band bottom by a hydrogen-like model.", "At a charge of +1, it has 6 H at 2.53 to 2.56 Å, where Rb had 6 H at 2.97 Å.", "In DD-RSH-CAM some of the charge is in a band at a charge of 0, so that state is left out.", "At a charge of −1 the extra electrons spread widely from each of the search's usual starting structures that settled in PBEsol, whose conduction band lies too low. So three distorted starting structures were relaxed again at a k-point where that band lies 0.61 eV higher. The lowest structure that kept those electrons localised gave no such state back at the usual k-point, with its atoms held. A DX centre isn't ruled out.", "These further numbers aren't settled. A state at a charge of 0 isn't counted, since some of the charge is in a band. If it is counted, then by DD-RSH-CAM's own states, at +1 and 0, (+1/0) lies 0.71 eV below the conduction-band bottom. The energy of so spread an electron depends on the cell. At its one k-point, the perfect crystal's lowest empty level lies 0.23 eV above the conduction-band bottom, and the electron gains up to 0.59 eV by exchange with itself.", "The remaining notes are on the crystal's structure and ground state.", "Learned potentials relaxed some other structures of this formula and put them higher, and DFT didn't calculate them, so one may still be lower."]}, "run_times": {"this_property": ["Our DFT code, r²SCAN DFPT permittivity and Born charges with their ground state (2 atoms, 6×6×6 k-mesh, further k-points of its own for the field's response): 5 s on 4 vCPUs (AMD EPYC).", "Our DFT code, RPA@r²SCAN dielectric matrix at one q-point with its ground state (2 atoms, 2×2×2 k-mesh, 472 empty bands, 150 eV screening cutoff): 3 s on 4 vCPUs (AMD EPYC).", "Our DFT code, DD-RSH-CAM single point (2 atoms, 5×5×5 k-mesh): 4 s on 16 vCPUs (AMD EPYC).", "Our DFT code, DD-RSH-CAM's screened stand-in single point with band energies (2 atoms, 5×5×5 k-mesh, bands at 1 k-point): 6 s on 16 vCPUs (AMD EPYC).", "Our DFT code, r²SCAN single point, 2 runs (2 atoms): 3 s (6×6×6 k-mesh) and 4 s (9×9×9 k-mesh) on 4 vCPUs (AMD EPYC).", "Our DFT code, r²SCAN single point with band energies, 2 runs (2 atoms, 6×6×6 k-mesh): 4 s (bands at 47 k-points) and 4 s (bands at 3 k-points) on 4 vCPUs.", "Our DFT code, HSE06 single point with band energies (2 atoms, 5×5×5 k-mesh, bands at 1 k-point): 5 s on 16 vCPUs (AMD EPYC).", "Our DFT code, r²SCAN single point with band energies (2 atoms, 7×7×7 k-mesh, bands at 4 k-points): 4 s on 4 vCPUs (AMD EPYC).", "Our DFT code, r²SCAN DFPT Γ-point phonons, permittivity and Born charges with their ground state (2 atoms, 6×6×6 k-mesh, further k-points of its own for the field's response): 8 s on 4 vCPUs (AMD EPYC).", "pydefect, finite-size charge corrections, 10 runs: 2 s each on 4 vCPUs, summing to 20 s.", "Its runs, timed or not, include those on the perfect crystal, and the semilocal search for the defect's structures."]}}